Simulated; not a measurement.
{"formula": "Tl2VCl5F", "space_group": "I4mm", "property": "relaxed structure and formation energy", "method": {"name": "r²SCAN+U+rVV10 (U = 1 eV on V)", "program": "our DFT code", "known_error": "On oxides and halides with a U in our tests, it missed measured formation enthalpies by 0.03 eV per atom and volumes by 2% on average. Its competing phases and elements may have used any of our builds. Put on one zero, their energies agreed within 0.13 meV per atom in nine of ten, but about one magnetic run in fifty ended in another state."}, "notes": ["A learned potential took the relaxation's first steps, and DFT finished it. No distortion of lower symmetry was looked for, except any that an order of spins or orbitals brings, so the crystal may be unstable against one.", "The values with spin–orbit coupling rest on a further run, with no atom moved and the spins started along c. All the others leave it out. In our tests on six compounds, our DFT code and VASP differed by 0.01 eV per atom on average in the coupling's effect on the formation energy.", "The hull is built from a list of measured and predicted phases of these elements, in the same method. Most of those were relaxed by a learned potential and then loosely by DFT, which in a few left the potential's cell as it was.", "The energies of the metals with a U, and of O₂, F₂ and Cl₂, each have a shift that is fitted to measured formation enthalpies.", "In our tests on fluorides of Cr and Co, the method favoured the metal's higher valence by about 0.2 eV per metal atom, which bears on the energy above the hull.", "A label such as Cl1 counts that element's sites, in the structure's order.", "The formation energy is relative to hcp Tl, V's fitted energy, Cl₂'s fitted energy and F₂'s fitted energy.", "Our list of phases has no other structure of this formula, so none was compared.", "Its gap is called direct or indirect in the zone of the magnetic cell, which is twice as large as the crystal's primitive cell and folds its bands.", "In our tests on five chlorides and bromides, the gap in r²SCAN with a U was up to 1.5 eV too narrow. We have tested no fluoride, whose gap may be several eV too narrow.", "r²SCAN+U+rVV10 can choose the wrong magnetic order, or give one to a crystal that really has none.", "A U can give moments to a compound with one d electron that really has none, as it does the metal SrVO₃, and VO₂, whose ions really pair."], "caution": "Some of these results are doubtful; see the notes after them.", "structure": {"cell": {"a": 6.993, "c": 8.933}, "sites": [["Tl", "4b", 0, 0.5, 0], ["V", "2a", 0, 0, 0.2469], ["Cl", "2a", 0, 0, 0.5001], ["Cl", "8c", 0.2373, 0.2373, 0.2491], ["F", "2a", 0, 0, 0.0491]], "relaxed_in": "r²SCAN+U+rVV10 (U = 1 eV on V)", "before_relaxation": {"source": "a calculated one from the Alexandria database", "space_group": "I4mm", "cell": {"a": 7.282, "c": 9.219}, "sites": [["Tl", "4b", 0, 0.5, 0], ["V", "2a", 0, 0, 0.2483], ["Cl", "2a", 0, 0, 0.4964], ["Cl", "8c", 0.2306, 0.2306, 0.2488], ["F", "2a", 0, 0, 0.0521]]}}, "values": {"formation_energy_eV_per_atom": -1.507, "energy_above_hull_meV_per_atom": 18, "band_gap_eV": 0.98, "gap_is_direct": false, "least_direct_gap_eV": 1.17, "density_g_per_cm3": 4.99, "volume_Å3_per_atom": 24.27, "magnetic_order": "antiferromagnetic", "kind_of_order_is_decided_in_this_method": false, "net_moment_μB_per_formula_unit": 0.0, "formation_energy_with_spin_orbit_eV_per_atom": -1.464, "band_gap_with_spin_orbit_eV": 0.97, "dimensions_of_bonding": 3, "is_polar": true, "nearest_neighbours_Å": {"V–F": 1.77, "V–Cl": 2.26, "Tl–Cl": 3.33}, "neighbours": {"Tl": "10 Cl (4 at 3.33, 4 at 3.34 and 2 at 3.50 Å)", "V": "1 F at 1.77 Å and 5 Cl (1 at 2.26 and 4 at 2.35 Å) [VFCl₅ octahedron]", "Cl1": "1 V at 2.26 Å and 4 Tl at 3.50 Å", "Cl2": "1 V at 2.35 Å and 4 Tl (2 at 3.33 and 2 at 3.34 Å)", "F": "1 V at 1.77 Å"}, "shortest_distances_of_other_pairs_Å": {"Tl–F": 3.52}, "lowest_mixture_of_other_formulas": [{"formula": "Tl2VCl6", "space_group": "I4/mmm", "share_of_atoms": 0.667, "formation_energy_eV_per_atom": -1.279, "structure_is_from": "Alexandria"}, {"formula": "Tl2Cl3", "space_group": "Pnma", "share_of_atoms": 0.185, "formation_energy_eV_per_atom": -1.08, "structure_is_from": "the Materials Project"}, {"formula": "VF3", "space_group": "R-3c", "share_of_atoms": 0.148, "formation_energy_eV_per_atom": -3.189}], "energy_above_that_mixture_meV_per_atom": 18}, "notes_on_the_results": {"notes": ["The lowest orders that were compared lie within 1 meV per magnetic atom of each other, so in this method the crystal would order only below about 10 K, if at all, unless other pairs of spins couple more strongly.", "Through its 10 Cl, Tl shares faces with 6 Tl and 2 V, edges with 2 V, and corners with 10 Tl. Through its 5 Cl and 1 F, V shares faces with 4 Tl, and edges with 4 Tl.", "The magnetic order is undecided, since the lowest states are too close to rank with confidence.", "The gap depends on the order: in r²SCAN+U+rVV10 and on the same k-points, another state, with a net moment of 1.0 μB per formula unit, has a gap that is 0.24 eV narrower.", "Occupations of the d shells' natural orbitals, out of 1 for each spin, with U = 1 eV on V: V, majority 0.99, 0.39, 0.35, 0.22, 0.21 and minority 0.34, 0.33, 0.16 × 2, 0.11.", "The electrons with a U may settle in several states, and this is the lowest that a search found in this cell."]}, "run_times": {"relaxation_and_ground_state": ["The learned potential PET-OMat, first guess at the structure, which DFT may not use (9 atoms): 12 s on 4 vCPUs (AMD EPYC).", "Our DFT code, r²SCAN+U+rVV10 single point, 10 runs: from 9 s (9 atoms, 75 k-points, light settings) to 24 s (18 atoms, 32 k-points, spin-polarised, light settings) on 4 vCPUs (Intel Xeon), summing to 3.0 min.", "Our DFT code, r²SCAN+U+rVV10 single point (18 atoms, 32 k-points, spin-polarised, light settings): 6 s on 16 vCPUs (Intel Xeon).", "Our DFT code, r²SCAN+U+rVV10 search for the lowest filling of the orbitals, 2 runs (spin-polarised, light settings): 27 s (18 atoms, 8 k-points) and 75 s (9 atoms, 16 k-points) on 4 vCPUs (Intel Xeon).", "Our DFT code, r²SCAN+U+rVV10 relaxation, 3 runs (spin-polarised): from 7 s (9 atoms, 192 k-points, 2 steps) to 32 s (18 atoms, 96 k-points, 2 steps) on 16 vCPUs (Intel Xeon), summing to 55 s.", "Our DFT code, r²SCAN+U+rVV10 single point with band energies, 3 runs (18 atoms, spin-polarised): from 12 s (96 k-points, bands at 8 k-points) to 32 s (96 k-points, bands at 55 k-points) on 16 vCPUs, summing to 59 s.", "Our DFT code, r²SCAN+U+rVV10+SOC single point with band energies (18 atoms, 32 k-points, bands at 10 k-points): 15 s on 16 vCPUs (AMD EPYC).", "Together these used 56 vCPU-minutes."]}}